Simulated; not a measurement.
{"formula": "Ba3LaTa3O12", "space_group": "R3m", "property": "band gap", "method": {"name": "HSE06, without phonons or spin–orbit coupling, but for the values that name the coupling", "program": "dft"}, "notes": ["The change that spin–orbit coupling makes to the gap is from HSE06 made self-consistent with it."], "values": {"band_gap_eV": 4.77, "gap_type": "direct", "valence_top_at": "Γ", "conduction_bottom_at": "Γ", "least_direct_gap_eV": 4.77, "band_gap_with_spin_orbit_eV": 4.67, "least_direct_gap_with_spin_orbit_eV": 4.67}, "structure": {"cell": {"a": 5.751, "c": 27.678}, "sites": [["Ba", "3a", 0, 0, 0], ["Ba", "3a", 0, 0, 0.1546], ["Ba", "3a", 0, 0, 0.5776], ["La", "3a", 0, 0, 0.722], ["Ta", "3a", 0, 0, 0.2901], ["Ta", "3a", 0, 0, 0.4434], ["Ta", "3a", 0, 0, 0.8664], ["O", "9b", 0.1662, 0.8338, 0.3241], ["O", "9b", 0.1656, 0.8344, 0.9091], ["O", "9b", 0.1685, 0.8315, 0.078], ["O", "9b", 0.1689, 0.8311, 0.4934]], "relaxed_in": "r²SCAN", "starting_structure": "a calculated one from the Materials Project"}, "ground_state": {"method": "r²SCAN", "program": "dft", "energy_above_hull_meV_per_atom": 42, "band_gap_eV": 3.8, "band_gap_with_spin_orbit_eV": 3.7, "magnetic_order": "none"}, "notes_on_the_results": {"on_the_method": {"known_error": "In our tests on 35 oxides of early transition metals to which it gave over 4 eV, HSE06's gap was always wider than the measured one, mostly an edge of absorption, by 1.0 eV on average."}}, "run_times": {"this_property": ["HSE06 single point with band energies (19 atoms, 25 k-points, bands at 4 k-points): 31 s on 16 vCPUs (AMD EPYC).", "HSE06 single point (19 atoms, 16 k-points): 12 s on 16 vCPUs (AMD EPYC).", "HSE06+SOC single point (19 atoms, 16 k-points): 82 s on 16 vCPUs (AMD EPYC).", "Together these used 33 vCPU-minutes."]}}